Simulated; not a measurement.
{"material": "amorphous SiO₂/largely crystalline HfO₂ with an oxide layer of 50% Dy and 50% Sr", "family": "dipole layers between amorphous silica and largely crystalline hafnia", "design": {"dopant": "Dy", "codopant": "Sr", "share": 50}, "added_cations_1e14_per_cm2": {"Dy": 3.63, "Sr": 3.63}, "method": "Learned potentials made this structure. NEP89 quenched the two films, and PET-MAD relaxed them, and then, with every mass set to 25 u, melted the middle of the stack at 5000 K, held it at 3200 K for 4.5 ps, cooled it to 1400 K in 9 ps and then to 100 K, and relaxed it. r²SCAN in our DFT code at 500 eV (PAW, Γ point, dipole correction) then relaxed it for up to 12 steps, towards 0.12 eV/Å. Atoms tagged 0 stayed where the potentials put them, and those tagged 2 moved as one body. The undoped stacks' and crystalline oxides' values were calculated beforehand in our DFT code, with the same PAW files. A threshold shift is the vacuum step of a blank, which is the same stack with a layer of HfO₂, less this stack's. The learned potential is poor for open 4f shells, so it melted Y in place of Dy, and only the DFT relaxation tells the two apart. There Dy is trivalent, with its 4f electrons held in the core, so their levels are left out of the gap.", "check_against_measurements": "This method missed its check: for six elements, differences between mean shifts were 0.32 V off, where 0.25 was allowed and predicting no change gives 0.44. That supports a large change's direction, and not its size. The other quantities are unchecked. Measured with Dy alone, in other stacks: about −0.25 V from a 1 nm cap, of which an unknown share reached the interface (Van Elshocht et al., Journal of Vacuum Science and Technology B 27, 209, 2009). Measured with Sr alone, in other stacks: the most negative of five caps of unknown dose (Kirsch et al., Applied Physics Letters, 2008), whose shifts were 0.25 to 0.6 V in size (Sivasubramani et al., VLSI Symposium 2007).", "limits": "There is no silicon channel, gate metal or fixed charge, and the layer was put at the interface by hand. The potentials have no explicit long-range electrostatics. PET-MAD's energies favour large dipoles more than r²SCAN's do, so it probably exaggerates differences between layers. The slab's free faces can set its gap. The melt's height is fixed by an assumed volume for each oxide, which the added thickness mostly repeats.", "note": "This is one small glass. Its step scatters from glass to glass by 0.6 to 1.2 V, depending on the layer, so only the mean of many is a prediction. A state's shares are as our DFT code divides it among the atoms, and another division would give other shares.", "caution": "Some of these results are doubtful; see the notes after them.", "zero_of_the_shifts": "The blank only adds HfO₂ to HfO₂, which should shift nothing, yet its vacuum step lies 0.26 ± 0.05 V from that of the stack with no layer, for an unknown cause. So the zero of these shifts is unsure by about that much, and those from the blank were mostly more negative than the measured ones.", "threshold_shift_of_all_cells_V": {"mean": -0.905, "standard_error": 0.085, "cells": 127, "mean_from_the_stack_with_no_layer": -0.65}, "r2SCAN": {"vacuum_step_hafnia_less_silica_eV": -0.143, "slab_gap_eV": 4.187, "highest_filled_state_shares": {"O": 0.96, "Si": 0.0, "Hf": 0.04, "Dy": 0.0, "Sr": 0.0}, "lowest_empty_state_shares": {"O": 0.67, "Si": 0.19, "Hf": 0.05, "Dy": 0.01, "Sr": 0.08}, "threshold_shift_V": -0.873, "largest_force_left_eV_per_angstrom": 0.105, "dopants": {"Dy": {"effective_coordination_number": 5.52, "oxygen_bond_angstrom": 2.274, "share_of_its_oxygens_on_Si": 0.32, "share_of_its_oxygens_on_Hf": 0.68}, "Sr": {"effective_coordination_number": 5.33, "oxygen_bond_angstrom": 2.533, "share_of_its_oxygens_on_Si": 0.63, "share_of_its_oxygens_on_Hf": 0.58}}, "Si_O_Si_bridges": 41, "oxygens_on_one_Si": 14, "O_O_bonds": 0}, "structure_from_the_learned_potentials": {"cell_angstrom": [10.5, 10.5, 29.0], "elements": "O Si O O O Si Si Si Si O O Si O O O O Si O O O O O O Si O Si O O O O O Si O O O O Si O O Si O O Si O Si Si O O O Si Si Si Si O Si Si O Si O O O Si Si O O O O O O O O O O Hf O O O Hf Hf Hf O O O Hf O O O O Hf Hf Hf Hf O Hf Hf O O O O O Hf Hf O O O Hf Hf Hf O O O O O O O Hf O O O O O O O Hf O O Hf Hf Hf O O Hf O O O O Hf O O O O O O Hf Dy Dy Sr Sr O O O O O O Dy O O O O Dy Sr Sr", "tags": "100111011111110000011000110101110111101010111000010100011101000001110001222211122121211111112122112221212221222211121112211212122111221122112212111111111111111111", "positions_angstrom": [[2.374, 0.06, 11.792], [4.524, 10.298, 5.853], [1.972, 4.996, 6.399], [3.165, 0.175, 9.428], [1.266, 4.406, 10.512], [2.117, 1.975, 15.31], [3.104, 3.962, 6.969], [8.666, 6.099, 11.435], [4.688, 8.172, 11.316], [0.912, 8.653, 10.371], [8.166, 7.051, 12.629], [1.779, 8.952, 11.73], [3.226, 2.35, 14.195], [5.922, 4.033, 12.317], [4.598, 0.019, 7.491], [3.506, 0.895, 5.19], [0.924, 6.164, 6.864], [7.426, 4.479, 6.246], [9.435, 8.549, 8.563], [9.656, 4.988, 12.064], [5.123, 9.006, 12.623], [1.912, 10.171, 6.795], [0.801, 6.593, 8.434], [9.848, 1.529, 6.197], [0.752, 0.942, 10.006], [8.118, 6.993, 14.319], [3.828, 8.836, 5.629], [7.139, 2.854, 10.322], [4.62, 3.964, 6.302], [0.554, 3.103, 12.908], [4.446, 5.684, 13.565], [0.017, 7.67, 9.408], [3.237, 8.404, 8.148], [5.698, 1.35, 11.974], [7.852, 5.508, 14.847], [1.089, 8.747, 13.157], [2.287, 1.007, 10.413], [7.57, 10.186, 7.446], [7.467, 5.418, 10.581], [2.565, 8.672, 6.673], [9.694, 2.748, 10.668], [9.697, 3.078, 6.604], [6.671, 2.609, 11.856], [5.385, 6.71, 11.356], [4.92, 5.313, 12.075], [2.15, 1.126, 6.073], [9.974, 0.565, 7.51], [9.91, 5.659, 6.48], [6.497, 2.114, 6.833], [2.805, 4.087, 9.998], [7.138, 0.727, 6.263], [9.798, 1.125, 10.701], [8.919, 4.444, 6.952], [8.658, 4.427, 8.571], [4.135, 9.626, 8.776], [7.344, 4.227, 9.491], [5.079, 8.963, 9.923], [0.094, 3.796, 11.506], [6.092, 4.233, 8.448], [3.071, 7.988, 11.491], [2.488, 2.455, 6.969], [8.942, 10.105, 8.329], [6.124, 3.7, 6.905], [1.508, 7.546, 6.19], [8.492, 1.073, 5.418], [3.72, 4.817, 11.099], [8.728, 0.308, 9.785], [9.586, 6.887, 10.418], [3.309, 4.565, 8.434], [6.03, 0.002, 5.317], [0.724, 1.404, 5.34], [2.918, 2.489, 10.362], [3.58, 2.904, 21.992], [5.33, 4.021, 22.273], [0.084, 5.431, 21.791], [5.324, 5.392, 23.742], [2.403, 6.505, 18.611], [3.374, 0.033, 19.652], [7.028, 5.659, 19.636], [7.083, 1.438, 23.383], [7.081, 0.181, 21.801], [9.148, 10.413, 14.811], [1.829, 0.141, 23.755], [2.068, 2.887, 18.059], [7.078, 8.155, 21.984], [9.179, 9.475, 20.15], [1.662, 9.242, 19.975], [9.661, 0.566, 12.199], [2.793, 7.753, 17.118], [0.259, 9.182, 14.965], [0.154, 5.203, 19.68], [9.697, 1.801, 13.932], [3.569, 5.432, 21.792], [6.13, 2.713, 18.695], [8.834, 4.019, 22.276], [8.827, 5.394, 23.743], [1.741, 1.41, 19.352], [0.998, 0.901, 14.759], [8.836, 0.142, 23.753], [5.331, 0.142, 23.756], [5.328, 9.272, 22.283], [3.678, 5.301, 19.606], [3.577, 0.18, 21.799], [6.38, 9.907, 17.334], [0.083, 2.904, 21.994], [3.574, 6.683, 23.377], [1.831, 4.022, 22.28], [0.007, 8.787, 18.857], [0.082, 0.182, 21.795], [0.077, 8.156, 21.987], [5.334, 2.584, 23.803], [1.823, 7.835, 23.806], [8.826, 4.532, 20.166], [5.449, 4.101, 20.163], [5.092, 9.38, 20.146], [3.582, 1.435, 23.383], [4.578, 1.372, 18.82], [3.711, 3.974, 18.121], [0.222, 3.739, 18.307], [1.833, 2.584, 23.81], [5.328, 7.832, 23.805], [4.836, 7.431, 16.927], [7.88, 1.792, 18.864], [7.076, 6.685, 23.372], [9.867, 0.024, 17.91], [7.073, 5.43, 21.787], [4.782, 0.411, 16.575], [8.829, 9.272, 22.279], [0.083, 1.433, 23.383], [6.038, 2.132, 16.808], [10.154, 6.806, 18.702], [5.769, 8.356, 18.519], [7.085, 2.905, 21.989], [8.824, 7.834, 23.804], [7.864, 2.405, 12.964], [1.927, 4.248, 20.173], [1.826, 9.272, 22.28], [3.576, 8.155, 21.993], [2.659, 6.909, 15.364], [2.872, 1.455, 16.675], [1.827, 5.392, 23.754], [8.832, 2.585, 23.81], [7.464, 7.364, 18.76], [0.076, 6.686, 23.377], [4.223, 0.521, 13.376], [8.078, 0.757, 16.796], [9.146, 4.743, 16.71], [7.383, 9.972, 13.052], [5.865, 0.698, 14.783], [1.424, 3.322, 15.935], [6.943, 8.046, 14.621], [8.802, 2.545, 15.544], [3.808, 9.668, 15.188], [9.566, 7.579, 14.855], [9.812, 1.145, 19.781], [5.179, 6.623, 19.612], [0.963, 8.712, 16.81], [3.684, 9.492, 17.929], [7.014, 4.484, 18.033], [4.771, 7.692, 14.705], [2.199, 4.908, 14.144], [6.45, 3.47, 14.852]]}, "structure_after_r2SCAN": {"cell_angstrom": [10.5, 10.5, 29.0], "elements": "O Si O O O Si Si Si Si O O Si O O O O Si O O O O O O Si O Si O O O O O Si O O O O Si O O Si O O Si O Si Si O O O Si Si Si Si O Si Si O Si O O O Si Si O O O O O O O O O O Hf O O O Hf Hf Hf O O O Hf O O O O Hf Hf Hf Hf O Hf Hf O O O O O Hf Hf O O O Hf Hf Hf O O O O O O O Hf O O O O O O O Hf O O Hf Hf Hf O O Hf O O O O Hf O O O O O O Hf Dy Dy Sr Sr O O O O O O Dy O O O O Dy Sr Sr", "tags": "100111011111110000011000110101110111101010111000010100011101000001110001222211122121211111112122112221212221222211121112211212122111221122112212111111111111111111", "positions_angstrom": [[2.346, 0.093, 11.75], [4.524, 10.298, 5.853], [1.972, 4.996, 6.399], [3.185, 0.197, 9.419], [1.245, 4.47, 10.469], [2.114, 2.072, 15.192], [3.104, 3.962, 6.969], [8.65, 6.133, 11.403], [4.693, 8.199, 11.288], [0.918, 8.678, 10.328], [8.163, 7.145, 12.548], [1.777, 8.987, 11.685], [3.206, 2.445, 14.06], [5.905, 4.041, 12.232], [4.598, 0.019, 7.491], [3.506, 0.895, 5.19], [0.924, 6.164, 6.864], [7.426, 4.479, 6.246], [9.435, 8.549, 8.563], [9.603, 4.993, 12.032], [5.123, 9.061, 12.569], [1.912, 10.171, 6.795], [0.801, 6.593, 8.434], [9.848, 1.529, 6.197], [0.749, 0.942, 9.934], [8.11, 7.117, 14.236], [3.828, 8.836, 5.629], [7.172, 2.866, 10.283], [4.62, 3.964, 6.302], [0.569, 3.158, 12.841], [4.499, 5.697, 13.556], [0.025, 7.677, 9.398], [3.237, 8.404, 8.148], [5.701, 1.35, 11.865], [7.829, 5.629, 14.734], [1.079, 8.776, 13.097], [2.272, 1.028, 10.374], [7.57, 10.186, 7.446], [7.447, 5.467, 10.541], [2.565, 8.672, 6.673], [9.719, 2.777, 10.597], [9.697, 3.078, 6.604], [6.662, 2.617, 11.799], [5.366, 6.729, 11.326], [4.914, 5.333, 12.049], [2.15, 1.126, 6.073], [9.974, 0.565, 7.51], [9.91, 5.659, 6.48], [6.497, 2.114, 6.833], [2.783, 4.118, 9.992], [7.138, 0.727, 6.263], [9.811, 1.154, 10.659], [8.919, 4.444, 6.952], [8.658, 4.427, 8.571], [4.135, 9.626, 8.776], [7.344, 4.25, 9.482], [5.104, 8.961, 9.886], [0.08, 3.84, 11.455], [6.092, 4.233, 8.448], [3.075, 8.028, 11.449], [2.488, 2.455, 6.969], [8.942, 10.105, 8.329], [6.124, 3.7, 6.905], [1.508, 7.546, 6.19], [8.492, 1.073, 5.418], [3.682, 4.843, 11.109], [8.725, 0.323, 9.771], [9.613, 6.874, 10.395], [3.309, 4.565, 8.434], [6.03, 0.002, 5.317], [0.724, 1.404, 5.34], [2.883, 2.518, 10.343], [3.572, 3.136, 21.825], [5.322, 4.253, 22.106], [0.075, 5.663, 21.624], [5.315, 5.624, 23.575], [2.392, 6.724, 18.489], [3.373, 0.227, 19.503], [7.016, 5.838, 19.477], [7.075, 1.67, 23.215], [7.072, 0.413, 21.634], [9.126, 10.548, 14.749], [1.821, 0.374, 23.587], [2.063, 3.083, 17.912], [7.069, 8.387, 21.816], [9.181, 9.699, 19.979], [1.65, 9.463, 19.813], [9.691, 0.616, 12.16], [2.799, 7.932, 16.98], [0.241, 9.312, 14.874], [0.16, 5.42, 19.518], [9.689, 1.897, 13.88], [3.56, 5.664, 21.624], [6.157, 2.881, 18.571], [8.825, 4.252, 22.109], [8.818, 5.626, 23.576], [1.738, 1.62, 19.204], [1.007, 0.975, 14.663], [8.827, 0.374, 23.586], [5.322, 0.374, 23.589], [5.319, 9.504, 22.116], [3.674, 5.496, 19.443], [3.569, 0.412, 21.632], [6.398, 10.064, 17.208], [0.074, 3.137, 21.826], [3.565, 6.915, 23.21], [1.822, 4.254, 22.112], [0.005, 8.981, 18.715], [0.074, 0.414, 21.628], [0.068, 8.388, 21.819], [5.326, 2.817, 23.635], [1.814, 8.067, 23.639], [8.824, 4.761, 19.979], [5.434, 4.294, 19.99], [5.095, 9.597, 19.988], [3.573, 1.667, 23.215], [4.574, 1.574, 18.675], [3.685, 4.197, 17.926], [0.23, 3.943, 18.154], [1.825, 2.816, 23.643], [5.32, 8.064, 23.637], [4.837, 7.588, 16.807], [7.916, 1.988, 18.732], [7.067, 6.917, 23.205], [9.901, 0.221, 17.757], [7.065, 5.663, 21.62], [4.797, 0.565, 16.468], [8.82, 9.505, 22.112], [0.074, 1.666, 23.216], [6.067, 2.268, 16.698], [10.148, 7.002, 18.527], [5.766, 8.527, 18.4], [7.076, 3.138, 21.822], [8.815, 8.067, 23.636], [7.853, 2.433, 12.898], [1.931, 4.451, 20.002], [1.818, 9.505, 22.113], [3.568, 8.388, 21.825], [2.671, 7.02, 15.259], [2.889, 1.6, 16.552], [1.819, 5.625, 23.586], [8.823, 2.817, 23.642], [7.464, 7.534, 18.605], [0.068, 6.919, 23.209], [4.202, 0.598, 13.297], [8.078, 0.927, 16.705], [9.106, 4.891, 16.61], [7.373, 10.076, 12.986], [5.842, 0.853, 14.666], [1.396, 3.418, 15.786], [6.942, 8.171, 14.541], [8.8, 2.7, 15.447], [3.818, 9.764, 15.08], [9.548, 7.707, 14.777], [9.87, 1.35, 19.627], [5.174, 6.819, 19.477], [0.967, 8.878, 16.684], [3.697, 9.667, 17.79], [6.979, 4.652, 17.867], [4.778, 7.777, 14.618], [2.207, 5.003, 14.068], [6.409, 3.625, 14.775]]}, "notes_on_the_results": {"known_limit": "Where our DFT code holds a lanthanide's 4f shell in the core, it uses pslibrary's PAW files with an added f projector. That projector was set by agreement with VASP, so a repeat in VASP isn't wholly independent. "}, "run_times": ["melt and quench of 2 cells with the learned potential PET-MAD, 64 runs (162 atoms): 2,756 to 5,917 s each on 4 vCPUs (AMD EPYC, Intel Xeon).", "r²SCAN relaxation in our DFT code, 128 runs (162 atoms): 117 to 657 s each on 16 vCPUs (AMD EPYC, Intel Xeon).", "HSE06 single point in our DFT code, 3 runs (162 atoms): 577 to 1,061 s each on 16 vCPUs (AMD EPYC, Intel Xeon)."]}